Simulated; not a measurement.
{"material": "amorphous Al₀.₅B₀.₅O₀.₃₃N₀.₇₈ on GaN", "family": "amorphous insulators on GaN and silicon carbide", "design": {"channel": "GaN", "host": "Al", "guest": "B", "share": 0.5, "nitrogen": 0.7}, "what": "one periodic stack of amorphous Al₀.₅B₀.₅O₀.₃₃N₀.₇₈ and GaN(0001), with two interfaces", "formula": "Al37Ga120B37H18N182O27", "method": "Quenched from the melt with the learned potential PET-MAD, and partly relaxed in r²SCAN with the channel's inner planes held. The barriers use this stack's line-up, HSE06 edges for the channel, and dielectric-dependent PBE0 edges for the vibrating glass. The channel is two mirrored halves, whose backs are capped with hydrogen and face each other across a gap.", "check_against_measurements": {"summary": "Barriers for holes were compared with 18 photoemission values from three groups, mostly of simple oxides on GaN. A change of insulator within one group's values was 0.63 eV off, against 1.03 eV for predicting no change, but among the metal oxides alone it was hardly better than predicting no change. Barriers for electrons failed the same check (1.6 eV off, no better than no change), and oxynitrides, the interface's own dipole and the other properties are unchecked.", "properties": {"barrier for holes": {"bar": "missed, with an error in a change of 0.63 eV, where 0.5 was allowed and predicting no change gives 1.03", "least_change_taken_as_resolved": "0.65 eV"}}, "failed": {"barrier for electrons": "an error in a change of 1.63 eV, against a bar of 0.50 and 1.60 for predicting no change"}}, "known_limit": "Against 12 measured cases on GaN and SiC, ten of this method's conduction edges were within about 0.8 eV, as often high as low. MgO's was about 3 eV too low, and that of an oxide of Al and Ti 1.5 eV too high. So a change in the barrier for electrons between insulators was no better than predicting none.", "caveats": ["By our own rule, a cell is partly crystallised if its cations' strongest Bragg peak is over half a perfect crystal's. Glassy ones have 0.15 to 0.4 of it, and some lie between.", "The hybrid's gaps of these glasses can miss those of real films by about 2 eV either way. Silica's is 9.9 eV against a measured 8.9 (Afanas'ev and Stesmans, 2000), and MgO's barriers on GaN are 2.3 eV for holes and 0.1 for electrons, against a measured 1.2 and 2.8 (Supardan and colleagues, 2019)."], "quench_ps": 13.8, "partly_crystallised": false, "strongest_bragg_peak_of_the_cations": 0.178, "barriers_ev": {"electrons": 3.233, "holes": -1.114}, "r2scan_gap_at_one_k_point_ev": 0.047, "largest_force_left_ev_angstrom": 0.264, "structure_from_learned_potential": {"lattice_angstrom": [[9.567, 5.524, 0.0], [-9.567, 5.524, 0.0], [0.0, 0.0, 47.966]], "sites_fractional": [["Ga", 0.0088, 0.5063, 0.5873], ["Ga", 0.1697, 0.8389, 0.5827], ["Ga", 0.9993, 0.9981, 0.5847], ["Ga", 0.1763, 0.3386, 0.5796], ["Ga", 0.3372, 0.6759, 0.586], ["Ga", 0.3511, 0.1733, 0.5875], ["Ga", 0.5003, 0.494, 0.5862], ["Ga", 0.6573, 0.8202, 0.5854], ["Ga", 0.5025, 0.002, 0.584], ["Ga", 0.6784, 0.3437, 0.5822], ["Ga", 0.8323, 0.6687, 0.5862], ["Ga", 0.8344, 0.1654, 0.5773], ["N", 0.1699, 0.6703, 0.5713], ["N", 0.3373, 0.0057, 0.5709], ["N", 0.1733, 0.1673, 0.5751], ["N", 0.337, 0.5072, 0.5713], ["N", 0.5026, 0.8372, 0.5705], ["N", 0.5072, 0.3347, 0.5708], ["N", 0.6635, 0.66, 0.5708], ["N", 0.8312, 0.9955, 0.5725], ["N", 0.6708, 0.1708, 0.5706], ["N", 0.8451, 0.5076, 0.5712], ["N", 0.0008, 0.8362, 0.5716], ["N", 0.0046, 0.3345, 0.5728], ["Ga", 0.1676, 0.667, 0.5308], ["Ga", 0.334, 0.001, 0.5305], ["Ga", 0.1681, 0.1652, 0.5308], ["Ga", 0.3365, 0.5037, 0.5303], ["Ga", 0.5001, 0.8334, 0.5305], ["Ga", 0.5004, 0.334, 0.5304], ["Ga", 0.6663, 0.6651, 0.5308], ["Ga", 0.8321, 0.9965, 0.5301], ["Ga", 0.6647, 0.1668, 0.5294], ["Ga", 0.8355, 0.5023, 0.5308], ["Ga", 0.9994, 0.8321, 0.5306], ["Ga", 0.0013, 0.3361, 0.5296], ["N", 0.0, 0.5, 0.5175], ["N", 0.1667, 0.8333, 0.5175], ["N", 0.0, 0.0, 0.5175], ["N", 0.1667, 0.3333, 0.5175], ["N", 0.3333, 0.6667, 0.5175], ["N", 0.3333, 0.1667, 0.5175], ["N", 0.5, 0.5, 0.5175], ["N", 0.6667, 0.8333, 0.5175], ["N", 0.5, 0.0, 0.5175], ["N", 0.6667, 0.3333, 0.5175], ["N", 0.8333, 0.6667, 0.5175], ["N", 0.8333, 0.1667, 0.5175], ["Ga", 0.0, 0.5, 0.4767], ["Ga", 0.1667, 0.8333, 0.4767], ["Ga", 0.0, 0.0, 0.4767], ["Ga", 0.1667, 0.3333, 0.4767], ["Ga", 0.3333, 0.6667, 0.4767], ["Ga", 0.3333, 0.1667, 0.4767], ["Ga", 0.5, 0.5, 0.4767], ["Ga", 0.6667, 0.8333, 0.4767], ["Ga", 0.5, 0.0, 0.4767], ["Ga", 0.6667, 0.3333, 0.4767], ["Ga", 0.8333, 0.6667, 0.4767], ["Ga", 0.8333, 0.1667, 0.4767], ["N", 0.1667, 0.6667, 0.4633], ["N", 0.3333, 1.0, 0.4633], ["N", 0.1667, 0.1667, 0.4633], ["N", 0.3333, 0.5, 0.4633], ["N", 0.5, 0.8333, 0.4633], ["N", 0.5, 0.3333, 0.4633], ["N", 0.6667, 0.6667, 0.4633], ["N", 0.8333, 1.0, 0.4633], ["N", 0.6667, 0.1667, 0.4633], ["N", 0.8333, 0.5, 0.4633], ["N", 0.0, 0.8333, 0.4633], ["N", 1.0, 0.3333, 0.4633], ["Ga", 0.1667, 0.6667, 0.4225], ["Ga", 0.3333, 1.0, 0.4225], ["Ga", 0.1667, 0.1667, 0.4225], ["Ga", 0.3333, 0.5, 0.4225], ["Ga", 0.5, 0.8333, 0.4225], ["Ga", 0.5, 0.3333, 0.4225], ["Ga", 0.6667, 0.6667, 0.4225], ["Ga", 0.8333, 1.0, 0.4225], ["Ga", 0.6667, 0.1667, 0.4225], ["Ga", 0.8333, 0.5, 0.4225], ["Ga", 0.0, 0.8333, 0.4225], ["Ga", 1.0, 0.3333, 0.4225], ["N", 0.0, 0.5, 0.4092], ["N", 0.1667, 0.8333, 0.4092], ["N", 0.0, 0.0, 0.4092], ["N", 0.1667, 0.3333, 0.4092], ["N", 0.3333, 0.6667, 0.4092], ["N", 0.3333, 0.1667, 0.4092], ["N", 0.5, 0.5, 0.4092], ["N", 0.6667, 0.8333, 0.4092], ["N", 0.5, 0.0, 0.4092], ["N", 0.6667, 0.3333, 0.4092], ["N", 0.8333, 0.6667, 0.4092], ["N", 0.8333, 0.1667, 0.4092], ["Ga", 0.0, 0.5, 0.3684], ["Ga", 0.1667, 0.8333, 0.3684], ["Ga", 0.0, 0.0, 0.3684], ["Ga", 0.1667, 0.3333, 0.3684], ["Ga", 0.3333, 0.6667, 0.3684], ["Ga", 0.3333, 0.1667, 0.3684], ["Ga", 0.5, 0.5, 0.3684], ["Ga", 0.6667, 0.8333, 0.3684], ["Ga", 0.5, 0.0, 0.3684], ["Ga", 0.6667, 0.3333, 0.3684], ["Ga", 0.8333, 0.6667, 0.3684], ["Ga", 0.8333, 0.1667, 0.3684], ["N", 0.1667, 0.6667, 0.355], ["N", 0.3333, 1.0, 0.355], ["N", 0.1667, 0.1667, 0.355], ["N", 0.3333, 0.5, 0.355], ["N", 0.5, 0.8333, 0.355], ["N", 0.5, 0.3333, 0.355], ["N", 0.6667, 0.6667, 0.355], ["N", 0.8333, 1.0, 0.355], ["N", 0.6667, 0.1667, 0.355], ["N", 0.8333, 0.5, 0.355], ["N", 0.0, 0.8333, 0.355], ["N", 1.0, 0.3333, 0.355], ["H", 0.3333, 1.0, 0.3338], ["H", 0.1667, 0.1667, 0.3338], ["H", 0.3333, 0.5, 0.3338], ["H", 0.5, 0.8333, 0.3338], ["H", 0.6667, 0.6667, 0.3338], ["H", 0.6667, 0.1667, 0.3338], ["H", 0.8333, 0.5, 0.3338], ["H", 0.0, 0.8333, 0.3338], ["H", 1.0, 0.3333, 0.3338], ["Ga", 0.0063, 0.5003, 0.9966], ["Ga", 0.1695, 0.8372, 0.0054], ["Ga", 0.989, 0.0097, 0.9971], ["Ga", 0.1721, 0.3293, 0.994], ["Ga", 0.3333, 0.6701, 0.0033], ["Ga", 0.3345, 0.1625, 0.9994], ["Ga", 0.497, 0.4996, 0.0075], ["Ga", 0.6611, 0.8386, 0.0018], ["Ga", 0.4973, 0.9985, 0.9997], ["Ga", 0.6616, 0.3254, 0.005], ["Ga", 0.8331, 0.6667, 0.006], ["Ga", 0.8425, 0.152, 0.9983], ["N", 0.1631, 0.6668, 0.0142], ["N", 0.3323, 0.0006, 0.0156], ["N", 0.1661, 0.1641, 0.0117], ["N", 0.3295, 0.4982, 0.013], ["N", 0.4945, 0.8332, 0.0158], ["N", 0.5008, 0.3347, 0.0149], ["N", 0.6659, 0.6667, 0.0131], ["N", 0.8274, 0.9905, 0.0176], ["N", 0.6736, 0.1643, 0.0116], ["N", 0.8339, 0.4972, 0.0106], ["N", 0.9986, 0.8382, 0.0101], ["N", 0.0044, 0.332, 0.0102], ["Ga", 0.1662, 0.6658, 0.0551], ["Ga", 0.3348, 0.0013, 0.0556], ["Ga", 0.1661, 0.1668, 0.0528], ["Ga", 0.3296, 0.4984, 0.0549], ["Ga", 0.4998, 0.8339, 0.0553], ["Ga", 0.4986, 0.3315, 0.0561], ["Ga", 0.6664, 0.6689, 0.0558], ["Ga", 0.8332, 0.9997, 0.0561], ["Ga", 0.6682, 0.1636, 0.0541], ["Ga", 0.8351, 0.4988, 0.055], ["Ga", 0.0011, 0.8374, 0.0548], ["Ga", 0.001, 0.3321, 0.0523], ["N", 0.0, 0.5, 0.0675], ["N", 0.1667, 0.8333, 0.0675], ["N", 0.0, 0.0, 0.0675], ["N", 0.1667, 0.3333, 0.0675], ["N", 0.3333, 0.6667, 0.0675], ["N", 0.3333, 0.1667, 0.0675], ["N", 0.5, 0.5, 0.0675], ["N", 0.6667, 0.8333, 0.0675], ["N", 0.5, 0.0, 0.0675], ["N", 0.6667, 0.3333, 0.0675], ["N", 0.8333, 0.6667, 0.0675], ["N", 0.8333, 0.1667, 0.0675], ["Ga", 0.0, 0.5, 0.1083], ["Ga", 0.1667, 0.8333, 0.1083], ["Ga", 0.0, 0.0, 0.1083], ["Ga", 0.1667, 0.3333, 0.1083], ["Ga", 0.3333, 0.6667, 0.1083], ["Ga", 0.3333, 0.1667, 0.1083], ["Ga", 0.5, 0.5, 0.1083], ["Ga", 0.6667, 0.8333, 0.1083], ["Ga", 0.5, 0.0, 0.1083], ["Ga", 0.6667, 0.3333, 0.1083], ["Ga", 0.8333, 0.6667, 0.1083], ["Ga", 0.8333, 0.1667, 0.1083], ["N", 0.1667, 0.6667, 0.1216], ["N", 0.3333, 1.0, 0.1216], ["N", 0.1667, 0.1667, 0.1216], ["N", 0.3333, 0.5, 0.1216], ["N", 0.5, 0.8333, 0.1216], ["N", 0.5, 0.3333, 0.1216], ["N", 0.6667, 0.6667, 0.1216], ["N", 0.8333, 1.0, 0.1216], ["N", 0.6667, 0.1667, 0.1216], ["N", 0.8333, 0.5, 0.1216], ["N", 0.0, 0.8333, 0.1216], ["N", 1.0, 0.3333, 0.1216], ["Ga", 0.1667, 0.6667, 0.1624], ["Ga", 0.3333, 1.0, 0.1624], ["Ga", 0.1667, 0.1667, 0.1624], ["Ga", 0.3333, 0.5, 0.1624], ["Ga", 0.5, 0.8333, 0.1624], ["Ga", 0.5, 0.3333, 0.1624], ["Ga", 0.6667, 0.6667, 0.1624], ["Ga", 0.8333, 1.0, 0.1624], ["Ga", 0.6667, 0.1667, 0.1624], ["Ga", 0.8333, 0.5, 0.1624], ["Ga", 0.0, 0.8333, 0.1624], ["Ga", 1.0, 0.3333, 0.1624], ["N", 0.0, 0.5, 0.1758], ["N", 0.1667, 0.8333, 0.1758], ["N", 0.0, 0.0, 0.1758], ["N", 0.1667, 0.3333, 0.1758], ["N", 0.3333, 0.6667, 0.1758], ["N", 0.3333, 0.1667, 0.1758], ["N", 0.5, 0.5, 0.1758], ["N", 0.6667, 0.8333, 0.1758], ["N", 0.5, 0.0, 0.1758], ["N", 0.6667, 0.3333, 0.1758], ["N", 0.8333, 0.6667, 0.1758], ["N", 0.8333, 0.1667, 0.1758], ["Ga", 0.0, 0.5, 0.2166], ["Ga", 0.1667, 0.8333, 0.2166], ["Ga", 0.0, 0.0, 0.2166], ["Ga", 0.1667, 0.3333, 0.2166], ["Ga", 0.3333, 0.6667, 0.2166], ["Ga", 0.3333, 0.1667, 0.2166], ["Ga", 0.5, 0.5, 0.2166], ["Ga", 0.6667, 0.8333, 0.2166], ["Ga", 0.5, 0.0, 0.2166], ["Ga", 0.6667, 0.3333, 0.2166], ["Ga", 0.8333, 0.6667, 0.2166], ["Ga", 0.8333, 0.1667, 0.2166], ["N", 0.1667, 0.6667, 0.2299], ["N", 0.3333, 1.0, 0.2299], ["N", 0.1667, 0.1667, 0.2299], ["N", 0.3333, 0.5, 0.2299], ["N", 0.5, 0.8333, 0.2299], ["N", 0.5, 0.3333, 0.2299], ["N", 0.6667, 0.6667, 0.2299], ["N", 0.8333, 1.0, 0.2299], ["N", 0.6667, 0.1667, 0.2299], ["N", 0.8333, 0.5, 0.2299], ["N", 0.0, 0.8333, 0.2299], ["N", 1.0, 0.3333, 0.2299], ["H", 0.3333, 1.0, 0.2512], ["H", 0.1667, 0.1667, 0.2512], ["H", 0.3333, 0.5, 0.2512], ["H", 0.5, 0.8333, 0.2512], ["H", 0.6667, 0.6667, 0.2512], ["H", 0.6667, 0.1667, 0.2512], ["H", 0.8333, 0.5, 0.2512], ["H", 0.0, 0.8333, 0.2512], ["H", 1.0, 0.3333, 0.2512], ["O", 0.2897, 0.4954, 0.7247], ["B", 0.4688, 0.7755, 0.7879], ["N", 0.8738, 0.5122, 0.6731], ["B", 0.7339, 0.9496, 0.6755], ["Al", 0.878, 0.269, 0.9041], ["Al", 0.3184, 0.678, 0.8928], ["N", 0.4544, 0.9744, 0.9626], ["N", 0.1738, 0.0867, 0.7536], ["Al", 0.2, 0.3898, 0.9211], ["B", 0.226, 0.8324, 0.6899], ["O", 0.8427, 0.0908, 0.76], ["O", 0.8557, 0.606, 0.8014], ["N", 0.4539, 0.3048, 0.8644], ["O", 0.38, 0.4718, 0.91], ["B", 0.6155, 0.1479, 0.8846], ["N", 0.1056, 0.1222, 0.6654], ["N", 0.1727, 0.4293, 0.7685], ["B", 0.8409, 0.8325, 0.768], ["N", 0.7043, 0.7226, 0.7733], ["B", 0.8329, 0.1794, 0.778], ["N", 0.4004, 0.1757, 0.9633], ["O", 0.9518, 0.9657, 0.6249], ["B", 0.6031, 0.6756, 0.7946], ["Al", 0.5176, 0.0094, 0.6889], ["Al", 0.7778, 0.7842, 0.6409], ["O", 0.6632, 0.2898, 0.8808], ["B", 0.2416, 0.1931, 0.6796], ["N", 0.5768, 0.8878, 0.6752], ["Al", 0.5189, 0.8624, 0.6373], ["O", 0.728, 0.6332, 0.726], ["N", 0.346, 0.6961, 0.6261], ["Al", 0.3533, 0.2802, 0.8311], ["B", 0.5963, 0.3595, 0.8717], ["B", 0.1446, 0.1403, 0.7287], ["B", 0.0198, 0.5616, 0.7503], ["O", 0.7278, 0.3646, 0.8201], ["B", 0.0417, 0.3949, 0.7807], ["N", 0.0228, 0.1502, 0.7232], ["B", 0.8002, 0.5808, 0.7405], ["N", 0.8134, 0.9451, 0.9229], ["N", 0.3047, 0.9877, 0.9254], ["O", 0.1263, 0.5684, 0.734], ["N", 0.4683, 0.6445, 0.7806], ["Al", 0.835, 0.8028, 0.708], ["N", 0.4749, 0.8304, 0.9099], ["Al", 0.6389, 0.1788, 0.8141], ["O", 0.6016, 0.6378, 0.892], ["N", 0.497, 0.8748, 0.7662], ["O", 0.4637, 0.8005, 0.8159], ["O", 0.3388, 0.6775, 0.9635], ["N", 0.212, 0.3205, 0.956], ["B", 0.214, 0.0476, 0.9205], ["N", 0.071, 0.5477, 0.9598], ["Al", 0.794, 0.4149, 0.7845], ["O", 0.8383, 0.2934, 0.7023], ["N", 0.2849, 0.1917, 0.9077], ["Al", 0.6724, 0.9331, 0.8982], ["O", 0.6134, 0.6657, 0.8228], ["O", 0.7171, 0.4536, 0.755], ["B", 0.1955, 0.4979, 0.742], ["Al", 0.0061, 0.2041, 0.688], ["N", 0.7879, 0.8548, 0.6756], ["B", 0.5192, 0.7486, 0.6914], ["N", 0.9709, 0.4686, 0.7731], ["N", 0.0753, 0.401, 0.8404], ["N", 0.2251, 0.2677, 0.8617], ["O", 0.6776, 0.0813, 0.8356], ["Al", 0.536, 0.7456, 0.8418], ["Al", 0.3447, 0.4557, 0.7793], ["N", 0.9446, 0.8645, 0.7907], ["N", 0.2542, 0.1695, 0.7077], ["Al", 0.5322, 0.3417, 0.7399], ["N", 0.3418, 0.9434, 0.6749], ["N", 0.963, 0.7567, 0.6961], ["N", 0.9544, 0.6432, 0.7406], ["O", 0.5911, 0.3671, 0.7066], ["Al", 0.4525, 0.6079, 0.638], ["Al", 0.8067, 0.5394, 0.8367], ["N", 0.2622, 0.095, 0.8114], ["N", 0.6232, 0.7808, 0.624], ["N", 0.7032, 0.507, 0.87], ["Al", 0.0316, 0.4836, 0.6672], ["O", 0.3168, 0.4059, 0.8153], ["B", 0.7641, 0.042, 0.8461], ["Al", 0.0046, 0.1126, 0.9342], ["Al", 0.3367, 0.9968, 0.6391], ["B", 0.3247, 0.252, 0.8799], ["B", 0.0197, 0.4794, 0.8481], ["N", 0.4329, 0.4431, 0.6233], ["N", 0.4527, 0.0727, 0.8012], ["B", 0.2324, 0.8099, 0.8512], ["N", 0.8458, 0.6888, 0.9025], ["O", 0.3493, 0.3083, 0.6659], ["N", 0.7121, 0.1172, 0.8981], ["Al", 0.8602, 0.8757, 0.8545], ["N", 0.8211, 0.0987, 0.6761], ["N", 0.9026, 0.073, 0.9675], ["N", 0.7134, 0.2002, 0.7781], ["Al", 0.1825, 0.6976, 0.6362], ["Al", 0.3314, 0.2642, 0.9424], ["B", 0.3125, 0.9886, 0.8152], ["N", 0.1944, 0.8549, 0.7184], ["N", 0.245, 0.7762, 0.8773], ["Al", 0.4894, 0.8423, 0.948], ["B", 0.3878, 0.0453, 0.9502], ["N", 0.1286, 0.6948, 0.6742], ["B", 0.9742, 0.2588, 0.8265], ["N", 0.9532, 0.2643, 0.7976], ["Al", 0.5869, 0.1967, 0.6371], ["N", 0.0207, 0.5309, 0.6265], ["N", 0.4483, 0.6215, 0.6757], ["B", 0.0373, 0.5095, 0.9302], ["N", 0.3902, 0.5992, 0.8668], ["Al", 0.5393, 0.0609, 0.7627], ["B", 0.4589, 0.5605, 0.8892], ["Al", 0.8775, 0.5466, 0.8903], ["B", 0.5264, 0.8642, 0.7374], ["B", 0.0264, 0.0398, 0.646], ["B", 0.7688, 0.189, 0.6831], ["N", 0.0825, 0.9972, 0.9346], ["N", 0.6405, 0.1866, 0.6728], ["N", 0.538, 0.7591, 0.7217], ["N", 0.9155, 0.1375, 0.8449], ["B", 0.3943, 0.3166, 0.6383], ["O", 0.878, 0.7459, 0.8369], ["B", 0.8961, 0.7424, 0.8081], ["Al", 0.3759, 0.9286, 0.898], ["N", 0.9584, 0.5483, 0.8561], ["Al", 0.2546, 0.437, 0.8468], ["O", 0.195, 0.8547, 0.6218], ["N", 0.3995, 0.1885, 0.6281], ["O", 0.7126, 0.3517, 0.6214], ["Al", 0.7278, 0.3638, 0.6923], ["N", 0.2324, 0.8582, 0.8264], ["B", 0.7796, 0.95, 0.9516], ["N", 0.7013, 0.897, 0.8591], ["Al", 0.5642, 0.6378, 0.7458], ["O", 0.4744, 0.3112, 0.8004], ["N", 0.0317, 0.2464, 0.9068], ["N", 0.1138, 0.3853, 0.676], ["O", 0.4629, 0.4438, 0.7532], ["N", 0.9148, 0.4423, 0.9149], ["Al", 0.1138, 0.0183, 0.7867], ["N", 0.8736, 0.9058, 0.7412], ["N", 0.8195, 0.6615, 0.625], ["B", 0.9797, 0.6582, 0.6807], ["Al", 0.2813, 0.0454, 0.73], ["Al", 0.0443, 0.1507, 0.873], ["O", 0.4556, 0.152, 0.746], ["N", 0.9968, 0.9718, 0.8778], ["B", 0.714, 0.6153, 0.8892], ["B", 0.405, 0.1729, 0.7984], ["O", 0.4857, 0.0584, 0.8758], ["Al", 0.8479, 0.522, 0.6351], ["N", 0.6479, 0.8605, 0.9642], ["B", 0.9129, 0.0507, 0.7413], ["B", 0.2124, 0.603, 0.9502], ["N", 0.1905, 0.5577, 0.9209], ["Al", 0.2898, 0.4782, 0.6894], ["Al", 0.9356, 0.8767, 0.9105], ["O", 0.5461, 0.993, 0.7248], ["B", 0.0425, 0.7581, 0.7206], ["N", 0.5098, 0.0155, 0.6236]]}, "structure_after_r2scan": {"lattice_angstrom": [[9.567, 5.524, 0.0], [-9.567, 5.524, 0.0], [0.0, 0.0, 47.966]], "sites_fractional": [["Ga", 0.0049, 0.5084, 0.5861], ["Ga", 0.1658, 0.8331, 0.5846], ["Ga", 0.9953, 0.9937, 0.5888], ["Ga", 0.1749, 0.3375, 0.5819], ["Ga", 0.3322, 0.6734, 0.5869], ["Ga", 0.3462, 0.1698, 0.5884], ["Ga", 0.4974, 0.4914, 0.5867], ["Ga", 0.6529, 0.8183, 0.5854], ["Ga", 0.4994, 0.0008, 0.5848], ["Ga", 0.676, 0.3416, 0.5829], ["Ga", 0.8279, 0.663, 0.5867], ["Ga", 0.8335, 0.165, 0.5787], ["N", 0.1701, 0.671, 0.5705], ["N", 0.3331, 0.0027, 0.5716], ["N", 0.1685, 0.1639, 0.5757], ["N", 0.3348, 0.5058, 0.5715], ["N", 0.4987, 0.8358, 0.5708], ["N", 0.5035, 0.3313, 0.5712], ["N", 0.6604, 0.6587, 0.5708], ["N", 0.8302, 0.9943, 0.5732], ["N", 0.6688, 0.1687, 0.5709], ["N", 0.8385, 0.5042, 0.5702], ["N", 0.9983, 0.8343, 0.5727], ["N", 0.0035, 0.3334, 0.5725], ["Ga", 0.168, 0.6678, 0.5308], ["Ga", 0.3329, 0.0004, 0.5313], ["Ga", 0.1672, 0.1646, 0.5319], ["Ga", 0.3355, 0.5032, 0.5309], ["Ga", 0.4993, 0.8331, 0.5309], ["Ga", 0.5001, 0.3336, 0.531], ["Ga", 0.6659, 0.6647, 0.5311], ["Ga", 0.8326, 0.9966, 0.5311], ["Ga", 0.6649, 0.1667, 0.53], ["Ga", 0.8344, 0.5017, 0.5306], ["Ga", 0.9994, 0.8325, 0.5318], ["Ga", 0.0016, 0.3358, 0.5304], ["N", 0.0, 0.5, 0.5175], ["N", 0.1667, 0.8333, 0.5175], ["N", 0.0, 0.0, 0.5175], ["N", 0.1667, 0.3333, 0.5175], ["N", 0.3333, 0.6667, 0.5175], ["N", 0.3333, 0.1667, 0.5175], ["N", 0.5, 0.5, 0.5175], ["N", 0.6667, 0.8333, 0.5175], ["N", 0.5, 0.0, 0.5175], ["N", 0.6667, 0.3333, 0.5175], ["N", 0.8333, 0.6667, 0.5175], ["N", 0.8333, 0.1667, 0.5175], ["Ga", 0.0, 0.5, 0.4767], ["Ga", 0.1667, 0.8333, 0.4767], ["Ga", 0.0, 0.0, 0.4767], ["Ga", 0.1667, 0.3333, 0.4767], ["Ga", 0.3333, 0.6667, 0.4767], ["Ga", 0.3333, 0.1667, 0.4767], ["Ga", 0.5, 0.5, 0.4767], ["Ga", 0.6667, 0.8333, 0.4767], ["Ga", 0.5, 0.0, 0.4767], ["Ga", 0.6667, 0.3333, 0.4767], ["Ga", 0.8333, 0.6667, 0.4767], ["Ga", 0.8333, 0.1667, 0.4767], ["N", 0.1667, 0.6667, 0.4633], ["N", 0.3333, 1.0, 0.4633], ["N", 0.1667, 0.1667, 0.4633], ["N", 0.3333, 0.5, 0.4633], ["N", 0.5, 0.8333, 0.4633], ["N", 0.5, 0.3333, 0.4633], ["N", 0.6667, 0.6667, 0.4633], ["N", 0.8333, 1.0, 0.4633], ["N", 0.6667, 0.1667, 0.4633], ["N", 0.8333, 0.5, 0.4633], ["N", 0.0, 0.8333, 0.4633], ["N", 1.0, 0.3333, 0.4633], ["Ga", 0.1667, 0.6667, 0.4225], ["Ga", 0.3333, 1.0, 0.4225], ["Ga", 0.1667, 0.1667, 0.4225], ["Ga", 0.3333, 0.5, 0.4225], ["Ga", 0.5, 0.8333, 0.4225], ["Ga", 0.5, 0.3333, 0.4225], ["Ga", 0.6667, 0.6667, 0.4225], ["Ga", 0.8333, 1.0, 0.4225], ["Ga", 0.6667, 0.1667, 0.4225], ["Ga", 0.8333, 0.5, 0.4225], ["Ga", 0.0, 0.8333, 0.4225], ["Ga", 1.0, 0.3333, 0.4225], ["N", 0.0, 0.5, 0.4092], ["N", 0.1667, 0.8333, 0.4092], ["N", 0.0, 0.0, 0.4092], ["N", 0.1667, 0.3333, 0.4092], ["N", 0.3333, 0.6667, 0.4092], ["N", 0.3333, 0.1667, 0.4092], ["N", 0.5, 0.5, 0.4092], ["N", 0.6667, 0.8333, 0.4092], ["N", 0.5, 0.0, 0.4092], ["N", 0.6667, 0.3333, 0.4092], ["N", 0.8333, 0.6667, 0.4092], ["N", 0.8333, 0.1667, 0.4092], ["Ga", 0.0, 0.5, 0.3684], ["Ga", 0.1667, 0.8333, 0.3684], ["Ga", 0.0, 0.0, 0.3684], ["Ga", 0.1667, 0.3333, 0.3684], ["Ga", 0.3333, 0.6667, 0.3684], ["Ga", 0.3333, 0.1667, 0.3684], ["Ga", 0.5, 0.5, 0.3684], ["Ga", 0.6667, 0.8333, 0.3684], ["Ga", 0.5, 0.0, 0.3684], ["Ga", 0.6667, 0.3333, 0.3684], ["Ga", 0.8333, 0.6667, 0.3684], ["Ga", 0.8333, 0.1667, 0.3684], ["N", 0.1667, 0.6667, 0.355], ["N", 0.3333, 1.0, 0.355], ["N", 0.1667, 0.1667, 0.355], ["N", 0.3333, 0.5, 0.355], ["N", 0.5, 0.8333, 0.355], ["N", 0.5, 0.3333, 0.355], ["N", 0.6667, 0.6667, 0.355], ["N", 0.8333, 1.0, 0.355], ["N", 0.6667, 0.1667, 0.355], ["N", 0.8333, 0.5, 0.355], ["N", 0.0, 0.8333, 0.355], ["N", 1.0, 0.3333, 0.355], ["H", 0.3333, 1.0, 0.3338], ["H", 0.1667, 0.1667, 0.3338], ["H", 0.3333, 0.5, 0.3338], ["H", 0.5, 0.8333, 0.3338], ["H", 0.6667, 0.6667, 0.3338], ["H", 0.6667, 0.1667, 0.3338], ["H", 0.8333, 0.5, 0.3338], ["H", 0.0, 0.8333, 0.3338], ["H", 1.0, 0.3333, 0.3338], ["Ga", 0.0042, 0.4963, 0.9959], ["Ga", 0.1678, 0.8361, 0.0045], ["Ga", 0.9903, 0.0104, 0.9964], ["Ga", 0.1782, 0.3339, 0.9937], ["Ga", 0.3332, 0.6703, 0.0027], ["Ga", 0.3374, 0.1654, 0.9989], ["Ga", 0.4938, 0.4994, 0.0045], ["Ga", 0.6629, 0.8381, 0.0014], ["Ga", 0.4996, 0.9976, 0.9992], ["Ga", 0.6411, 0.3135, 0.9968], ["Ga", 0.8301, 0.662, 0.0032], ["Ga", 0.8429, 0.1535, 0.9975], ["N", 0.1618, 0.666, 0.0137], ["N", 0.3324, 0.0004, 0.0146], ["N", 0.1676, 0.1642, 0.0112], ["N", 0.3297, 0.5015, 0.0139], ["N", 0.4954, 0.8329, 0.0155], ["N", 0.4973, 0.3364, 0.0151], ["N", 0.6649, 0.6657, 0.0129], ["N", 0.8286, 0.9923, 0.0172], ["N", 0.6729, 0.1664, 0.011], ["N", 0.8275, 0.4901, 0.0087], ["N", 0.9964, 0.8361, 0.0102], ["N", 0.0061, 0.3306, 0.0103], ["Ga", 0.1658, 0.6656, 0.0546], ["Ga", 0.3347, 0.0015, 0.0547], ["Ga", 0.1665, 0.1669, 0.0523], ["Ga", 0.3306, 0.4988, 0.0545], ["Ga", 0.4999, 0.8342, 0.0549], ["Ga", 0.5, 0.3329, 0.0552], ["Ga", 0.6662, 0.6678, 0.0548], ["Ga", 0.8331, 0.9999, 0.0555], ["Ga", 0.6691, 0.1666, 0.0527], ["Ga", 0.8328, 0.4963, 0.0528], ["Ga", 0.9996, 0.8363, 0.054], ["Ga", 0.0013, 0.3319, 0.0519], ["N", 0.0, 0.5, 0.0675], ["N", 0.1667, 0.8333, 0.0675], ["N", 0.0, 0.0, 0.0675], ["N", 0.1667, 0.3333, 0.0675], ["N", 0.3333, 0.6667, 0.0675], ["N", 0.3333, 0.1667, 0.0675], ["N", 0.5, 0.5, 0.0675], ["N", 0.6667, 0.8333, 0.0675], ["N", 0.5, 0.0, 0.0675], ["N", 0.6667, 0.3333, 0.0675], ["N", 0.8333, 0.6667, 0.0675], ["N", 0.8333, 0.1667, 0.0675], ["Ga", 0.0, 0.5, 0.1083], ["Ga", 0.1667, 0.8333, 0.1083], ["Ga", 0.0, 0.0, 0.1083], ["Ga", 0.1667, 0.3333, 0.1083], ["Ga", 0.3333, 0.6667, 0.1083], ["Ga", 0.3333, 0.1667, 0.1083], ["Ga", 0.5, 0.5, 0.1083], ["Ga", 0.6667, 0.8333, 0.1083], ["Ga", 0.5, 0.0, 0.1083], ["Ga", 0.6667, 0.3333, 0.1083], ["Ga", 0.8333, 0.6667, 0.1083], ["Ga", 0.8333, 0.1667, 0.1083], ["N", 0.1667, 0.6667, 0.1216], ["N", 0.3333, 1.0, 0.1216], ["N", 0.1667, 0.1667, 0.1216], ["N", 0.3333, 0.5, 0.1216], ["N", 0.5, 0.8333, 0.1216], ["N", 0.5, 0.3333, 0.1216], ["N", 0.6667, 0.6667, 0.1216], ["N", 0.8333, 1.0, 0.1216], ["N", 0.6667, 0.1667, 0.1216], ["N", 0.8333, 0.5, 0.1216], ["N", 0.0, 0.8333, 0.1216], ["N", 1.0, 0.3333, 0.1216], ["Ga", 0.1667, 0.6667, 0.1624], ["Ga", 0.3333, 1.0, 0.1624], ["Ga", 0.1667, 0.1667, 0.1624], ["Ga", 0.3333, 0.5, 0.1624], ["Ga", 0.5, 0.8333, 0.1624], ["Ga", 0.5, 0.3333, 0.1624], ["Ga", 0.6667, 0.6667, 0.1624], ["Ga", 0.8333, 1.0, 0.1624], ["Ga", 0.6667, 0.1667, 0.1624], ["Ga", 0.8333, 0.5, 0.1624], ["Ga", 0.0, 0.8333, 0.1624], ["Ga", 1.0, 0.3333, 0.1624], ["N", 0.0, 0.5, 0.1758], ["N", 0.1667, 0.8333, 0.1758], ["N", 0.0, 0.0, 0.1758], ["N", 0.1667, 0.3333, 0.1758], ["N", 0.3333, 0.6667, 0.1758], ["N", 0.3333, 0.1667, 0.1758], ["N", 0.5, 0.5, 0.1758], ["N", 0.6667, 0.8333, 0.1758], ["N", 0.5, 0.0, 0.1758], ["N", 0.6667, 0.3333, 0.1758], ["N", 0.8333, 0.6667, 0.1758], ["N", 0.8333, 0.1667, 0.1758], ["Ga", 0.0, 0.5, 0.2166], ["Ga", 0.1667, 0.8333, 0.2166], ["Ga", 0.0, 0.0, 0.2166], ["Ga", 0.1667, 0.3333, 0.2166], ["Ga", 0.3333, 0.6667, 0.2166], ["Ga", 0.3333, 0.1667, 0.2166], ["Ga", 0.5, 0.5, 0.2166], ["Ga", 0.6667, 0.8333, 0.2166], ["Ga", 0.5, 0.0, 0.2166], ["Ga", 0.6667, 0.3333, 0.2166], ["Ga", 0.8333, 0.6667, 0.2166], ["Ga", 0.8333, 0.1667, 0.2166], ["N", 0.1667, 0.6667, 0.2299], ["N", 0.3333, 1.0, 0.2299], ["N", 0.1667, 0.1667, 0.2299], ["N", 0.3333, 0.5, 0.2299], ["N", 0.5, 0.8333, 0.2299], ["N", 0.5, 0.3333, 0.2299], ["N", 0.6667, 0.6667, 0.2299], ["N", 0.8333, 1.0, 0.2299], ["N", 0.6667, 0.1667, 0.2299], ["N", 0.8333, 0.5, 0.2299], ["N", 0.0, 0.8333, 0.2299], ["N", 1.0, 0.3333, 0.2299], ["H", 0.3333, 1.0, 0.2512], ["H", 0.1667, 0.1667, 0.2512], ["H", 0.3333, 0.5, 0.2512], ["H", 0.5, 0.8333, 0.2512], ["H", 0.6667, 0.6667, 0.2512], ["H", 0.6667, 0.1667, 0.2512], ["H", 0.8333, 0.5, 0.2512], ["H", 0.0, 0.8333, 0.2512], ["H", 1.0, 0.3333, 0.2512], ["O", 0.2909, 0.5232, 0.7241], ["B", 0.4693, 0.7837, 0.7873], ["N", 0.8683, 0.5253, 0.6747], ["B", 0.7416, 0.9724, 0.6737], ["Al", 0.8863, 0.2716, 0.904], ["Al", 0.3239, 0.6818, 0.8928], ["N", 0.4682, 0.9809, 0.9618], ["N", 0.1609, 0.084, 0.7535], ["Al", 0.2214, 0.3813, 0.9199], ["B", 0.2233, 0.832, 0.6916], ["O", 0.8357, 0.0967, 0.7604], ["O", 0.8468, 0.6104, 0.8013], ["N", 0.4582, 0.3083, 0.8639], ["O", 0.4035, 0.4866, 0.9091], ["B", 0.6208, 0.1509, 0.8853], ["N", 0.0811, 0.1151, 0.6644], ["N", 0.1652, 0.4414, 0.7672], ["B", 0.8355, 0.8354, 0.7683], ["N", 0.7004, 0.7193, 0.772], ["B", 0.8276, 0.1885, 0.7781], ["N", 0.444, 0.2015, 0.9647], ["O", 0.9369, 0.9482, 0.6272], ["B", 0.5998, 0.6784, 0.7937], ["Al", 0.5199, 0.0142, 0.6893], ["Al", 0.7728, 0.7816, 0.6382], ["O", 0.6621, 0.2925, 0.8838], ["B", 0.2148, 0.1792, 0.6783], ["N", 0.5859, 0.8957, 0.6746], ["Al", 0.5102, 0.8578, 0.638], ["O", 0.7176, 0.6384, 0.7237], ["N", 0.3384, 0.6899, 0.6271], ["Al", 0.3559, 0.2872, 0.8306], ["B", 0.5993, 0.3622, 0.8726], ["B", 0.1302, 0.1332, 0.7279], ["B", 0.9982, 0.5583, 0.7484], ["O", 0.7251, 0.3714, 0.8207], ["B", 0.0337, 0.404, 0.78], ["N", 0.013, 0.1533, 0.7229], ["B", 0.7886, 0.5867, 0.7392], ["N", 0.8167, 0.9432, 0.9222], ["N", 0.3252, 0.0146, 0.9258], ["O", 0.0823, 0.5361, 0.7284], ["N", 0.466, 0.6517, 0.7797], ["Al", 0.8298, 0.8128, 0.7081], ["N", 0.4808, 0.8347, 0.9095], ["Al", 0.6379, 0.186, 0.8142], ["O", 0.6182, 0.6574, 0.8903], ["N", 0.4963, 0.8819, 0.7652], ["O", 0.4684, 0.8108, 0.8151], ["O", 0.3452, 0.6803, 0.9633], ["N", 0.2588, 0.3525, 0.9582], ["B", 0.2282, 0.0677, 0.9213], ["N", 0.0799, 0.5321, 0.9597], ["Al", 0.7858, 0.4256, 0.7849], ["O", 0.8423, 0.32, 0.7013], ["N", 0.293, 0.2183, 0.9098], ["Al", 0.677, 0.9356, 0.897], ["O", 0.6131, 0.6718, 0.8215], ["O", 0.7079, 0.4606, 0.7544], ["B", 0.1817, 0.4982, 0.7401], ["Al", 0.0094, 0.2129, 0.6871], ["N", 0.8214, 0.8958, 0.6714], ["B", 0.525, 0.7552, 0.6912], ["N", 0.9632, 0.4786, 0.7726], ["N", 0.0802, 0.4097, 0.8397], ["N", 0.2326, 0.2801, 0.862], ["O", 0.6872, 0.0945, 0.8348], ["Al", 0.5422, 0.7572, 0.8409], ["Al", 0.3362, 0.4643, 0.7785], ["N", 0.9366, 0.87, 0.7913], ["N", 0.234, 0.1537, 0.7063], ["Al", 0.5225, 0.3437, 0.741], ["N", 0.3419, 0.9374, 0.6759], ["N", 0.9626, 0.7758, 0.6954], ["N", 0.9424, 0.6471, 0.7388], ["O", 0.5726, 0.3678, 0.7068], ["Al", 0.4463, 0.6036, 0.6382], ["Al", 0.8076, 0.5453, 0.8372], ["N", 0.2599, 0.0993, 0.8114], ["N", 0.6137, 0.7754, 0.6237], ["N", 0.7075, 0.5096, 0.8711], ["Al", 0.0199, 0.4871, 0.69], ["O", 0.3157, 0.4105, 0.8142], ["B", 0.7714, 0.0525, 0.8453], ["Al", 0.997, 0.1028, 0.9319], ["Al", 0.329, 0.9881, 0.6404], ["B", 0.3337, 0.2664, 0.88], ["B", 0.0231, 0.4873, 0.8473], ["N", 0.4199, 0.436, 0.6232], ["N", 0.4505, 0.0743, 0.8018], ["B", 0.2318, 0.8166, 0.8533], ["N", 0.8527, 0.6883, 0.9042], ["O", 0.3255, 0.3011, 0.6654], ["N", 0.7203, 0.1207, 0.8978], ["Al", 0.8682, 0.8897, 0.8532], ["N", 0.8223, 0.1198, 0.6756], ["N", 0.9074, 0.0749, 0.9667], ["N", 0.7089, 0.2106, 0.7776], ["Al", 0.167, 0.6757, 0.6391], ["Al", 0.3719, 0.293, 0.9433], ["B", 0.3115, 0.9932, 0.8164], ["N", 0.1895, 0.8547, 0.7196], ["N", 0.2455, 0.7804, 0.8794], ["Al", 0.4954, 0.8428, 0.9473], ["B", 0.4132, 0.0621, 0.9498], ["N", 0.1208, 0.6943, 0.6769], ["B", 0.9783, 0.2673, 0.8257], ["N", 0.9505, 0.2748, 0.7972], ["Al", 0.5779, 0.1958, 0.6379], ["N", 0.0112, 0.5356, 0.6234], ["N", 0.4556, 0.6258, 0.6759], ["B", 0.0492, 0.5023, 0.9298], ["N", 0.3998, 0.6094, 0.866], ["Al", 0.5353, 0.0669, 0.7632], ["B", 0.4749, 0.5764, 0.888], ["Al", 0.882, 0.5468, 0.8906], ["B", 0.5341, 0.8766, 0.7369], ["B", 0.9628, 0.9954, 0.656], ["B", 0.7697, 0.2082, 0.6827], ["N", 0.0922, 0.0041, 0.9336], ["N", 0.6369, 0.1962, 0.6737], ["N", 0.5481, 0.7714, 0.721], ["N", 0.9237, 0.1445, 0.844], ["B", 0.3795, 0.3097, 0.639], ["O", 0.8756, 0.7506, 0.8373], ["B", 0.8894, 0.7471, 0.8085], ["Al", 0.3819, 0.9349, 0.8987], ["N", 0.962, 0.5557, 0.8558], ["Al", 0.2605, 0.4471, 0.8462], ["O", 0.1908, 0.8445, 0.6233], ["N", 0.3915, 0.1838, 0.629], ["O", 0.7069, 0.3467, 0.6217], ["Al", 0.7131, 0.3765, 0.6918], ["N", 0.2311, 0.8657, 0.8287], ["B", 0.7819, 0.9468, 0.9508], ["N", 0.7083, 0.9069, 0.858], ["Al", 0.5576, 0.64, 0.7449], ["O", 0.474, 0.3132, 0.7989], ["N", 0.0395, 0.2485, 0.9077], ["N", 0.1129, 0.399, 0.6785], ["O", 0.4495, 0.446, 0.7521], ["N", 0.9255, 0.4447, 0.9146], ["Al", 0.1085, 0.0217, 0.7875], ["N", 0.8673, 0.9121, 0.7415], ["N", 0.799, 0.6444, 0.625], ["B", 0.9742, 0.6722, 0.6803], ["Al", 0.2733, 0.046, 0.7305], ["Al", 0.0511, 0.1579, 0.8725], ["O", 0.4469, 0.1536, 0.7461], ["N", 0.0036, 0.9784, 0.8774], ["B", 0.7229, 0.6223, 0.8896], ["B", 0.4032, 0.1746, 0.7984], ["O", 0.4929, 0.0588, 0.8756], ["Al", 0.8485, 0.5176, 0.6361], ["N", 0.6522, 0.8567, 0.9637], ["B", 0.9056, 0.0586, 0.7418], ["B", 0.2218, 0.5925, 0.9499], ["N", 0.2013, 0.5507, 0.9205], ["Al", 0.2923, 0.4829, 0.6895], ["Al", 0.9457, 0.877, 0.9094], ["O", 0.5569, 0.0057, 0.7245], ["B", 0.0364, 0.7674, 0.7203], ["N", 0.5051, 0.0138, 0.6243]]}, "definitions": "The barrier for holes is the channel's valence edge less the insulator's, and that for electrons is the insulator's conduction edge less the channel's. By our own rule, the glass's valence edge passes over one filled level for every 20 anions, which in oxides usually puts it 0.2 to 0.7 eV under the highest, and with nitrogen can put it further. Its conduction edge passes over up to as many empty levels that are spread over fewer than ten atoms.", "run_times": ["r²SCAN and HSE06 on the channel's crystal (4 atoms): 11 s on 16 vCPUs (Intel Xeon).", "melt, quench and vibrations of the glass with PET-MAD, 6 runs (139 atoms): 1,760 to 4,435 s each on 4 vCPUs (AMD EPYC, Intel Xeon).", "r²SCAN relaxation of the glass in the DFT code, 6 runs (139 atoms): 171 to 433 s each on 16 vCPUs (AMD EPYC, Intel Xeon).", "levels of the glass in the DFT code, once with HSE06 and twice with dielectric-dependent PBE0, 6 runs (139 atoms): 123 to 656 s each on 16 vCPUs (AMD EPYC, Intel Xeon).", "melt and quench of the insulator on the channel with PET-MAD, 10 runs (331 atoms): 2,403 to 5,247 s each on 16 vCPUs (AMD EPYC).", "r²SCAN relaxation of the stack in the DFT code, 10 runs (421 atoms): 452 to 1,083 s each on 16 vCPUs (AMD EPYC, Intel Xeon)."]}